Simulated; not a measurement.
{"formula": "Cu6MgO8", "space_group": "Fm-3m", "property": "optical response and colour of a metal", "method": {"name": "r²SCAN", "program": "dft", "known_error": "In our tests on 21 metals, its reflectance near 633 nm missed the measured one by 4 percentage points in the median, but by 19 to 28 in copper, TiN and AuAl₂, and in an earlier test by 38 in VN."}, "notes": ["The spectrum is that of independent particles, without local fields or spin–orbit coupling. The free electrons' damping isn't calculated, but taken as 0.1 eV. The transitions between bands are smeared by 0.1 eV, and their lifetimes, which would smooth peaks and dips, are left out.", "A reflectance is a flat surface's at normal incidence, and the colour is that of its mirror reflection in daylight. They and ε are means over polarisations. The film is free-standing and has that mean ε, and the sunlight is AM1.5G. The sphere is far smaller than the wavelength, and a value for a range is a mean over photon energy. The dip is the lowest clear local minimum from 390 to 750 nm, and its place is only rough.", "The lowest plasmon is taken as the first energy at which ε₁ rises through zero with an ε₂ under 2, or under 5 if that zero is sharp. The strongest peak of energy loss can lie far higher.", "The remaining notes are on the crystal's structure and ground state.", "Without a U, r²SCAN can turn an insulating oxide or halide with moments into a metal.", "r²SCAN can give a metal moments that are too large, or that the real one lacks, and can choose the wrong order."], "caution": "Some of these results are doubtful; see the notes after them.", "structure": {"cell": {"a": 9}, "sites": [["Cu", "24d", 0, 0.25, 0.25], ["Mg", "4a", 0, 0, 0], ["O", "32f", 0.1411, 0.1411, 0.1411]], "relaxed_in": "r²SCAN", "starting_structure": "a calculated one, made by putting other elements into a structure from the Materials Project or the Crystallography Open Database and relaxing it with the learned potential PET-OMat"}, "values": {"unscreened_plasma_energy_of_free_electrons_eV": 1.53, "polarisation_of_plasmon_and_onset": "in the direction in which the crystal conducts best", "lowest_plasmon_eV": 1.28, "interband_onset_eV": null, "width_of_clear_window_above_plasmon_eV": 0.0, "reflectance_percent": {"450 nm": 26, "550 nm": 29, "633 nm": 27, "650 nm": 26}, "permittivity_at_633_nm": {"ε1": 5.1, "ε2": 5.8}, "dip_in_reflectance": {"wavelength_nm": 500, "reflectance_percent": 24}, "interband_ε2": {"0.5 eV": 18, "0.75 eV": 14, "1 eV": 8.2, "1.25 eV": 3.2, "1.5 eV": 4.0, "2 eV": 5.9, "3 eV": 6.9, "5 eV": 2.7}, "colour_CIELAB": {"L*": 59, "a*": 1, "b*": 2, "C*": 2}, "sunlight_absorbed_by_an_opaque_piece_percent": 71, "daylight_through_a_10_nm_film_percent": 55, "width_of_hyperbolic_range_eV": null, "absorption_of_a_small_sphere_in_water_um2_per_um3": {"400 to 700 nm": 18, "700 to 1350 nm": 9.8}, "mean_interband_ε2_from_800_to_2500_nm": 8.9}, "ground_state": {"method": "r²SCAN", "program": "dft", "energy_above_hull_meV_per_atom": 16, "magnetic_order": "ferrimagnetic", "kind_of_order_is_decided_in_this_method": false}, "notes_on_the_results": {"notes": ["The free electrons' plasma energy is 1.53 eV (1.8 at 45° from a, 1.5 at 45° from a and 1.2 along c). The plasmon is given for light polarised in the direction in which the crystal conducts best. That polarisation's ε₁ first rises through zero at 0.36 eV, but with an ε₂ of 20 that is too damped to count as a plasmon. The lowest zero that is sharp, or has little loss, is the plasmon at 1.28 eV.", "Up to 8 eV, the mean ε₂ of the transitions between bands has local peaks of 18 at 0.6 eV, 6.7 at 2.2 eV, 7.3 at 3.1 eV and 4.4 at 6.0 eV. For light polarised in the direction in which the crystal conducts best, the ε₂ of the transitions between bands is already over 1 at 0.3 eV, the lowest energy that is looked at, so no onset is given. It is over 1 at the plasmon, so no clear window, in which it would stay under 1, opens there.", "At 633 nm, depending on the polarisation, the reflectance runs from 24 to 29%, a contrast of 6 points by the unrounded values.", "Between 0.5 and 5 eV, a small sphere of it in water absorbs with its most prominent peak at 3.41 eV, where its cross-section for each volume is 59 μm² per μm³ and ε is −1.3 + 3.6i for the polarisation that absorbs most. The sphere's plasmon needs ε₁ near −3.5 and a small ε₂.", "From 0.94 eV to 1.28 eV, ε₁ is negative for one polarisation and positive for another, and that is the widest of several such stretches. But to count as hyperbolic it has to be larger in size than ε₂ in both, and no such range is 0.05 eV wide. Within that stretch it comes nearest at 1.16 eV, where ε is −3.7 + 6.7i at 45° from b and 2.4 + 2.4i along c.", "r²SCAN puts the filled d bands of Cu too high, so any transitions from them begin too low, in a true metal by some tenths of an eV. These are the figures of the magnetic order that is given, and can change much with that order. The plasma energy and colour can be far off if the moments are false. Its magnetic order, with its orbitals, has less symmetry than the structure, and so adds to any difference between polarisations. Domains, or warmth, would average that part out.", "The order of its spins splits polarisations that the structure makes alike, so its contrast between polarisations and any hyperbolic range may owe something to that order, and aren't given as values.", "The remaining notes are on the crystal's structure and ground state.", "The magnetic order is undecided, since the lowest states are too close to rank with confidence.", "In its magnetic order, a distortion strains the crystal by up to 0.7% and shifts atoms by up to 0.03 Å, which is averaged out in the structure that is given."]}, "run_times": {"this_property": ["r²SCAN single point with independent-particle optics (15 atoms, 8×8×8 k-mesh, 59 empty bands, spin-polarised): 15 min on 16 vCPUs (AMD EPYC)."]}}